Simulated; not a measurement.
{"material": "amorphous SiO₂/largely crystalline HfO₂ with an oxide layer of 50% V and 50% Zr", "family": "dipole layers between amorphous silica and largely crystalline hafnia", "design": {"dopant": "V", "codopant": "Zr", "share": 50}, "added_cations_1e14_per_cm2": {"V": 3.63, "Zr": 3.63}, "method": "Learned potentials made this structure. NEP89 quenched the two films, and PET-MAD relaxed them, and then, with every mass set to 25 u, melted the middle of the stack at 5000 K, held it at 3200 K for 4.5 ps, cooled it to 1400 K in 9 ps and then to 100 K, and relaxed it. r²SCAN at 500 eV (PAW, Γ point, dipole correction) then relaxed it for up to 12 steps, towards 0.12 eV/Å. Atoms tagged 0 stayed where the potentials put them, and those tagged 2 moved as one body. The undoped stacks' and crystalline oxides' values were calculated beforehand in the DFT code, with the same PAW files. A threshold shift is the vacuum step of a blank, which is the same stack with a layer of HfO₂, less this stack's.", "check_against_measurements": "This method missed its check: for six elements, differences between mean shifts were 0.32 V off, where 0.25 was allowed and predicting no change gives 0.44. That supports a large change's direction, and not its size. The other quantities are unchecked. No measured shift was compared for V. No measured shift was compared for Zr.", "limits": "There is no silicon channel, gate metal or fixed charge, and the layer was put at the interface by hand. The potentials have no explicit long-range electrostatics. PET-MAD's energies favour large dipoles more than r²SCAN's do, so it probably exaggerates differences between layers. The slab's free faces can set its gap. The melt's height is fixed by an assumed volume for each oxide, which the added thickness mostly repeats.", "note": "This is one small glass. Its step scatters from glass to glass by 0.6 to 1.2 V, depending on the layer, so only the mean of many is a prediction. A state's shares are as the DFT code divides it among the atoms, and another division would give other shares.", "zero_of_the_shifts": "The blank only adds HfO₂ to HfO₂, which should shift nothing, yet its vacuum step lies 0.26 ± 0.05 V from that of the stack with no layer, for an unknown cause. So the zero of these shifts is unsure by about that much, and those from the blank were mostly more negative than the measured ones. This layer's mean shift is negative from the blank and positive from the stack with no layer, so the calculation doesn't show which way it moves a threshold.", "threshold_shift_of_all_cells_V": {"mean": -0.211, "standard_error": 0.069, "cells": 127, "mean_from_the_stack_with_no_layer": 0.052}, "r2SCAN": {"vacuum_step_hafnia_less_silica_eV": -1.112, "slab_gap_eV": 2.755, "highest_filled_state_shares": {"O": 0.95, "Si": 0.0, "Hf": 0.05, "Zr": 0.0, "V": 0.0}, "lowest_empty_state_shares": {"O": 0.28, "Si": 0.01, "Hf": 0.02, "Zr": 0.03, "V": 0.67}, "threshold_shift_V": 0.228, "largest_force_left_eV_per_angstrom": 0.052, "dopants": {"V": {"effective_coordination_number": 3.66, "oxygen_bond_angstrom": 1.701, "share_of_its_oxygens_on_Si": 0.13, "share_of_its_oxygens_on_Hf": 0.53}, "Zr": {"effective_coordination_number": 5.01, "oxygen_bond_angstrom": 2.053, "share_of_its_oxygens_on_Si": 0.5, "share_of_its_oxygens_on_Hf": 0.22}}, "Si_O_Si_bridges": 43, "oxygens_on_one_Si": 10, "O_O_bonds": 0}, "structure_from_the_learned_potentials": {"cell_angstrom": [10.5, 10.5, 30.0], "elements": "O Si O O O O Si O O O Si O O Si O O Si Si Si O O Si O O O Si Si O Si O O O Si O O Si Si O O Si O Si O Si O O O O Si Si O O Si O O Si O O Si O O O O O O O Si O O O Si O O O Hf O O O O O Hf O O Hf O O Hf O O O Hf O O O Hf O O O Hf O Hf O O O O O O O O O O O Hf O O Hf Hf Hf O O Hf O O Hf Hf Hf Hf Hf Hf Hf O O O Hf Hf Hf O O O O O O Hf O O O Zr V O O O O O Zr O O O O O O V O O O O O Zr V Zr V", "tags": "01001000101100110111010010110011010010011000100000010010000101110110111111221222111211221221211221211122211212222211212222212122211111112111121211111111111111111111111111", "positions_angstrom": [[7.891, 5.193, 6.606], [9.221, 1.399, 10.924], [6.822, 0.282, 8.336], [1.609, 0.13, 8.287], [2.303, 9.718, 11.276], [0.536, 1.276, 6.165], [8.693, 3.921, 7.271], [8.406, 7.182, 8.308], [0.976, 7.708, 12.194], [0.491, 7.145, 8.2], [8.323, 5.07, 10.163], [7.836, 1.736, 10.139], [2.058, 3.404, 5.657], [9.74, 7.282, 9.246], [9.528, 6.173, 10.399], [6.923, 8.627, 10.119], [4.563, 2.6, 8.545], [1.322, 8.483, 10.832], [3.087, 5.067, 12.015], [6.927, 5.85, 9.878], [5.439, 8.671, 8.04], [8.82, 9.978, 13.065], [3.94, 5.146, 5.518], [1.858, 6.798, 5.927], [4.989, 5.765, 15.242], [4.308, 0.776, 6.216], [7.637, 7.318, 13.473], [7.298, 10.486, 13.288], [6.03, 9.64, 9.19], [7.02, 7.79, 6.134], [4.529, 9.246, 12.743], [3.894, 1.118, 12.112], [7.302, 1.797, 8.602], [10.365, 8.587, 10.049], [4.41, 7.724, 5.772], [0.564, 7.515, 6.604], [6.336, 7.166, 10.609], [9.622, 7.086, 5.976], [4.414, 2.258, 5.468], [3.193, 2.254, 11.234], [9.386, 2.295, 12.256], [1.221, 1.483, 9.089], [6.127, 2.892, 8.643], [3.434, 6.524, 6.254], [0.291, 7.217, 15.397], [3.928, 3.719, 7.59], [5.436, 10.142, 5.859], [4.317, 1.161, 7.808], [8.194, 6.815, 6.727], [3.628, 3.622, 6.002], [8.135, 2.38, 7.318], [2.058, 4.889, 15.933], [0.884, 2.815, 6.586], [3.536, 6.479, 7.864], [10.193, 1.451, 9.613], [1.424, 10.497, 6.665], [8.848, 4.271, 8.831], [2.868, 0.084, 5.928], [5.616, 8.594, 6.423], [8.164, 4.352, 11.559], [0.703, 9.109, 6.346], [6.691, 7.079, 12.184], [2.666, 3.452, 12.199], [4.814, 10.139, 10.178], [10.112, 3.799, 6.497], [4.123, 2.819, 10.069], [3.417, 6.673, 9.486], [1.507, 2.741, 8.102], [4.771, 7.146, 10.24], [6.696, 3.852, 14.014], [3.87, 10.072, 11.528], [2.321, 7.782, 9.775], [4.657, 5.09, 12.482], [4.851, 6.304, 18.483], [10.114, 0.631, 23.003], [8.367, 10.015, 22.716], [10.087, 1.121, 20.784], [6.615, 9.693, 24.528], [8.365, 7.291, 22.524], [8.362, 2.042, 22.516], [2.011, 4.398, 20.091], [1.95, 1.64, 10.483], [3.41, 10.146, 17.22], [4.864, 8.546, 24.105], [0.37, 5.602, 20.539], [3.39, 0.725, 20.84], [1.363, 8.547, 24.109], [1.363, 4.769, 22.718], [1.7, 9.822, 15.039], [4.863, 10.016, 22.713], [8.363, 3.292, 24.102], [4.103, 3.814, 20.045], [8.364, 4.766, 22.716], [2.182, 5.421, 18.448], [1.174, 7.413, 20.262], [3.115, 2.0, 24.472], [3.118, 7.251, 24.481], [10.212, 8.637, 20.884], [6.614, 5.88, 23.007], [2.27, 2.075, 16.007], [8.155, 1.577, 20.347], [2.669, 7.382, 16.718], [4.861, 4.768, 22.717], [6.61, 7.252, 24.476], [6.613, 2.001, 24.47], [3.026, 6.025, 20.952], [9.955, 4.708, 17.398], [4.86, 7.293, 22.521], [2.969, 8.229, 19.9], [4.861, 2.042, 22.516], [10.11, 1.999, 24.475], [1.363, 10.017, 22.716], [3.113, 0.631, 23.001], [1.36, 7.295, 22.526], [4.068, 3.324, 14.56], [5.845, 4.602, 19.079], [8.365, 8.545, 24.107], [4.103, 1.777, 16.687], [3.112, 9.693, 24.529], [1.36, 2.044, 22.519], [4.862, 3.292, 24.102], [10.115, 9.692, 24.532], [10.111, 7.25, 24.484], [1.698, 9.146, 17.052], [10.113, 5.882, 23.01], [0.405, 1.18, 18.945], [1.362, 3.295, 24.104], [6.615, 0.629, 23.001], [3.112, 5.883, 23.009], [3.736, 10.02, 19.259], [1.579, 10.098, 18.949], [1.529, 2.688, 19.202], [7.313, 4.346, 17.659], [0.795, 6.143, 17.02], [3.766, 5.637, 16.887], [4.912, 2.043, 20.471], [6.613, 4.441, 24.53], [6.222, 5.82, 20.696], [8.304, 10.107, 19.679], [2.931, 5.41, 10.444], [8.556, 6.0, 13.77], [10.113, 4.44, 24.532], [4.752, 7.236, 20.355], [3.112, 4.441, 24.532], [9.3, 10.414, 11.595], [0.068, 4.454, 13.904], [0.193, 6.555, 13.58], [8.523, 8.66, 20.597], [0.28, 0.41, 16.874], [9.68, 10.464, 14.357], [6.743, 3.051, 20.023], [8.902, 8.331, 13.118], [8.746, 3.048, 15.642], [1.922, 3.51, 14.453], [5.368, 8.982, 19.773], [0.581, 7.719, 18.275], [9.031, 2.208, 18.488], [0.92, 1.821, 13.954], [6.733, 8.053, 14.6], [5.221, 0.721, 15.445], [5.171, 4.529, 14.084], [4.584, 3.774, 17.354], [2.173, 5.62, 13.214], [6.475, 0.74, 20.983], [8.194, 7.48, 19.603], [4.727, 1.293, 18.602], [8.701, 3.786, 13.392], [8.734, 3.532, 17.239], [5.741, 9.776, 14.212], [0.635, 0.598, 15.126]]}, "structure_after_r2SCAN": {"cell_angstrom": [10.5, 10.5, 30.0], "elements": "O Si O O O O Si O O O Si O O Si O O Si Si Si O O Si O O O Si Si O Si O O O Si O O Si Si O O Si O Si O Si O O O O Si Si O O Si O O Si O O Si O O O O O O O Si O O O Si O O O Hf O O O O O Hf O O Hf O O Hf O O O Hf O O O Hf O O O Hf O Hf O O O O O O O O O O O Hf O O Hf Hf Hf O O Hf O O Hf Hf Hf Hf Hf Hf Hf O O O Hf Hf Hf O O O O O O Hf O O O Zr V O O O O O Zr O O O O O O V O O O O O Zr V Zr V", "tags": "01001000101100110111010010110011010010011000100000010010000101110110111111221222111211221221211221211122211212222211212222212122211111112111121211111111111111111111111111", "positions_angstrom": [[7.891, 5.193, 6.606], [9.235, 1.359, 10.844], [6.822, 0.282, 8.336], [1.609, 0.13, 8.287], [2.326, 9.725, 11.269], [0.536, 1.276, 6.165], [8.693, 3.921, 7.271], [8.406, 7.182, 8.308], [1.079, 7.635, 12.063], [0.491, 7.145, 8.2], [8.308, 5.071, 10.146], [7.829, 1.739, 10.132], [2.058, 3.404, 5.657], [9.74, 7.282, 9.246], [9.513, 6.179, 10.401], [6.927, 8.629, 10.118], [4.563, 2.6, 8.545], [1.369, 8.502, 10.753], [3.158, 5.064, 11.943], [6.919, 5.857, 9.846], [5.439, 8.671, 8.04], [8.886, 9.889, 12.962], [3.94, 5.146, 5.518], [1.858, 6.798, 5.927], [5.172, 5.626, 15.026], [4.308, 0.776, 6.216], [7.73, 7.243, 13.438], [7.352, 10.323, 13.217], [6.03, 9.64, 9.19], [7.02, 7.79, 6.134], [4.585, 9.209, 12.703], [3.893, 1.108, 12.104], [7.302, 1.797, 8.602], [10.386, 8.594, 10.02], [4.41, 7.724, 5.772], [0.564, 7.515, 6.604], [6.35, 7.165, 10.606], [9.622, 7.086, 5.976], [4.414, 2.258, 5.468], [3.174, 2.218, 11.214], [9.504, 2.276, 12.13], [1.221, 1.483, 9.089], [6.127, 2.892, 8.643], [3.434, 6.524, 6.254], [0.477, 7.173, 15.246], [3.928, 3.719, 7.59], [5.436, 10.142, 5.859], [4.317, 1.161, 7.808], [8.194, 6.815, 6.727], [3.628, 3.622, 6.002], [8.135, 2.38, 7.318], [2.168, 4.671, 15.827], [0.884, 2.815, 6.586], [3.536, 6.479, 7.864], [10.17, 1.422, 9.516], [1.424, 10.497, 6.665], [8.848, 4.271, 8.831], [2.868, 0.084, 5.928], [5.616, 8.594, 6.423], [8.144, 4.314, 11.511], [0.703, 9.109, 6.346], [6.741, 7.046, 12.17], [2.67, 3.468, 12.117], [4.822, 10.156, 10.168], [10.112, 3.799, 6.497], [4.095, 2.792, 10.054], [3.439, 6.709, 9.465], [1.507, 2.741, 8.102], [4.778, 7.156, 10.262], [6.791, 3.655, 13.892], [3.897, 10.062, 11.528], [2.382, 7.871, 9.67], [4.751, 4.963, 12.32], [5.105, 6.069, 18.161], [10.494, 0.373, 22.605], [8.747, 9.757, 22.318], [10.448, 0.894, 20.37], [6.995, 9.435, 24.13], [8.746, 7.034, 22.126], [8.742, 1.784, 22.119], [2.278, 4.149, 19.863], [1.896, 1.629, 10.506], [3.719, 9.815, 16.724], [5.244, 8.288, 23.708], [0.62, 5.365, 20.324], [3.762, 0.408, 20.443], [1.743, 8.29, 23.711], [1.743, 4.511, 22.321], [1.899, 9.702, 14.634], [5.244, 9.758, 22.316], [8.743, 3.035, 23.705], [4.386, 3.526, 19.746], [8.745, 4.509, 22.319], [2.316, 5.367, 18.297], [1.554, 7.123, 19.898], [3.495, 1.742, 24.075], [3.499, 6.994, 24.083], [10.624, 8.409, 20.538], [6.994, 5.622, 22.61], [2.306, 1.86, 15.741], [8.5, 1.312, 19.964], [2.864, 7.169, 16.4], [5.242, 4.51, 22.32], [6.991, 6.994, 24.078], [6.993, 1.743, 24.073], [3.382, 5.78, 20.574], [10.054, 4.573, 17.155], [5.24, 7.035, 22.123], [3.308, 8.033, 19.576], [5.242, 1.784, 22.119], [10.49, 1.741, 24.078], [1.743, 9.759, 22.318], [3.494, 0.373, 22.604], [1.741, 7.037, 22.129], [4.135, 3.204, 14.401], [6.081, 4.345, 18.77], [8.745, 8.287, 23.709], [4.23, 1.712, 16.372], [3.493, 9.436, 24.131], [1.74, 1.786, 22.121], [5.242, 3.035, 23.705], [10.496, 9.434, 24.134], [10.491, 6.992, 24.087], [1.914, 8.944, 16.643], [10.493, 5.625, 22.613], [0.753, 0.99, 18.538], [1.742, 3.037, 23.707], [6.996, 0.372, 22.603], [3.493, 5.625, 22.612], [4.073, 9.759, 18.777], [1.959, 9.949, 18.504], [1.836, 2.542, 18.795], [7.451, 4.027, 17.238], [0.929, 5.98, 16.814], [3.924, 5.478, 16.648], [5.242, 1.745, 20.085], [6.993, 4.183, 24.133], [6.565, 5.59, 20.3], [8.678, 9.837, 19.339], [2.917, 5.451, 10.397], [8.64, 5.92, 13.72], [10.493, 4.182, 24.135], [5.096, 7.045, 19.981], [3.492, 4.183, 24.135], [9.288, 10.37, 11.483], [0.182, 4.41, 13.725], [0.276, 6.51, 13.436], [8.945, 8.385, 20.242], [0.482, 0.184, 16.56], [9.828, 10.417, 14.16], [7.044, 2.773, 19.605], [9.0, 8.237, 13.023], [9.041, 2.819, 15.342], [1.976, 3.414, 14.262], [5.721, 8.737, 19.283], [0.841, 7.598, 17.989], [9.333, 1.997, 18.121], [1.114, 1.71, 13.616], [6.871, 7.956, 14.603], [5.476, 0.792, 15.205], [5.287, 4.366, 13.903], [4.717, 3.601, 17.075], [2.311, 5.629, 13.177], [6.822, 0.471, 20.585], [8.654, 7.205, 19.233], [4.945, 1.087, 18.185], [8.801, 3.709, 13.292], [8.936, 3.31, 16.937], [5.817, 9.648, 14.197], [0.876, 0.497, 14.824]]}, "run_times": ["melt and quench of 2 cells with the learned potential PET-MAD, 64 runs (170 atoms): 2,926 to 6,431 s each on 4 vCPUs (AMD EPYC, Intel Xeon).", "r²SCAN relaxation, 128 runs (170 atoms): 110 to 1,240 s each on 16 vCPUs (AMD EPYC, Intel Xeon).", "HSE06 single point, 3 runs (170 atoms): 637 to 2,384 s each on 16 vCPUs (AMD EPYC, Intel Xeon)."]}